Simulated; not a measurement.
{"formula": "Ti2V2Ru", "space_group": "I4/mmm", "property": "Mössbauer parameters", "of": {"nucleus": "99Ru"}, "method": {"name": "r²SCAN", "program": "dft", "known_error": "In our tests its isomer shifts missed 11 measured ones by 0.06 mm/s on average, of a range of 1.9."}, "notes": ["The parameters are for atoms at rest. Velocities are for the γ ray of 89.4 keV. The coupling is eQVzz, for the excited level's tabulated quadrupole moment Q of +231 mb (Stone, IAEA, INDC(NDS)-0833, 2021).", "The hyperfine field rests on the calculated magnetic order, leaves out its orbital and dipolar parts, which can be as large, and isn't given as a value. In our tests on two oxides, with parallel spins, it was 0.9 and 2.9 times the measured one.", "The isomer shift is against Ru metal, from the density at the nucleus by a straight line that is fitted to the measured shifts of 11 sites. Four of those are complex ions, which we calculated in salts of our own choice. We haven't compared this nucleus's calculated couplings with measured ones.", "The gradients are those of the magnetic state, whose order, uneven filling of the orbitals or slight distortion can give a site a gradient or an asymmetry that the structure's symmetry forbids.", "The remaining notes are on the crystal's structure and ground state.", "r²SCAN can give a metal moments that are too large, or that the real one lacks, and can choose the wrong order.", "r²SCAN's large moments on V made several metals' volumes over 5% too large in our tests."], "caution": "The crystal's structure or ground state is in some doubt; see the notes after the results.", "structure": {"cell": {"a": 3.081, "c": 15.605}, "sites": [["Ti", "4e", 0, 0, 0.4026], ["V", "4e", 0, 0, 0.2027], ["Ru", "2a", 0, 0, 0]], "relaxed_in": "r²SCAN", "starting_structure": "a calculated one from the Alexandria database"}, "values": {"sites": {"Ru": {"isomer_shift_mm_per_s": 0.05, "quadrupole_coupling_mm_per_s": -0.23, "Vzz_1e21_V_per_m2": -2.98, "asymmetry": 0.38, "Vzz_axis": "along c", "contact_hyperfine_field_T": null}}}, "ground_state": {"method": "r²SCAN", "program": "dft", "energy_above_hull_meV_per_atom": 0, "magnetic_order": "antiferromagnetic"}, "notes_on_the_results": {"notes": ["At Ru the calculation gives a contact hyperfine field of zero.", "By Löwdin's projections, Ru's d orbitals hold 7.46 electrons, and dxy + dx²−y² − (dxz + dyz)/2 − dz² is −0.01, with z along the axis of Vzz. These counts move charge from anions to cations, so they compare only between sites with like neighbours, and to about 0.03 electron. A positive imbalance makes Vzz more positive, but uneven p orbitals, which aren't counted, often outweigh it.", "The remaining notes are on the crystal's structure and ground state.", "In its magnetic order, a distortion strains the crystal by up to 0.8%, which is averaged out in the structure that is given."]}, "run_times": {"this_property": ["r²SCAN single point with electric field gradients, 2 runs (10 atoms, spin-polarised): 38 s (1,350 k-points) and 42 s (2,688 k-points) on 16 vCPUs (AMD EPYC).", "r²SCAN single point (10 atoms, 800 k-points, spin-polarised): 30 s on 16 vCPUs (AMD EPYC).", "Together these used 29 vCPU-minutes."]}}